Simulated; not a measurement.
{"formula": "SrYON", "space_group": "Pbcm", "property": "orbital make-up of the electronic states", "method": {"name": "r²SCAN, with Löwdin's projections of the states", "program": "our DFT code", "known_error": "In our tests on 61 crystals, our DFT code and VASP agreed within 0.05 eV on a centre and 1 point on a share nine times in ten, but another choice of orbitals often changes a share by 10 to 60% of itself, and typically moves a centre by 0.1 eV, or by 0.3 for an early metal's d and 0.7 for a metal's p."}, "notes": ["Our DFT code projects the states on free atoms' orbitals, made orthogonal by Löwdin's method, and our own script averages over energy, so counts and shares are approximate.", "A shell's centre is the mean energy of the middle 80% of its filled states, over all its element's atoms, and its marks are the means around their 10% and 90% points. Its count includes its share of the bonds, so a formally empty shell has one too.", "What a shell has below the lowest energy that is counted, as in the 2s bands of N, O and F, is left out, so its count can be short.", "Energies are from the valence-band top, and states are counted down to −12 eV. A shell may have gaps between its marks, so its centre is a mean and needn't be a level. Weight in a distant band can pull a mark far out, and the centre too.", "The shares of the highest filled and the lowest empty state are means over any states that are degenerate with them. Those within 0.3 eV can differ, since a flatter band nearby can outweigh that state.", "The empty d shell of Sr is projected on for the shares, and not for the counts.", "The d shells of Sr and Y are wide enough to take in part of the neighbours' states, so their weight in the filled states can be too high.", "The remaining notes are on the crystal's structure and ground state.", "The gap in r²SCAN is typically 20 to 30% too narrow, by our tests."], "caution": "Some of these results are doubtful; see the notes after them.", "structure": {"cell": {"a": 8.263, "b": 7.207, "c": 5.001}, "sites": [["Sr", "4d", 0.131, 0.0858, 0.25], ["Y", "4d", 0.3831, 0.5877, 0.25], ["O", "4d", 0.1419, 0.434, 0.25], ["N", "4d", 0.3904, 0.9058, 0.25]], "relaxed_in": "r²SCAN", "starting_structure": "a calculated one from the Open Quantum Materials Database"}, "values": {"filled_shells": {"Y 4d": {"electrons_per_atom": 1.5, "centre_eV": -1.91, "lower_mark_eV": -4.2, "upper_mark_eV": -0.9}, "O 2p": {"electrons_per_atom": 5.3, "centre_eV": -3.05, "lower_mark_eV": -3.5, "upper_mark_eV": -2.4}, "N 2p": {"electrons_per_atom": 4.3, "centre_eV": -1.33, "lower_mark_eV": -2.3, "upper_mark_eV": -0.7}}, "shares_within_0.3_eV_of_the_valence_band_top_percent": {"N 2p": 84, "Y 4d": 7, "Sr 4d": 3, "O 2p": 2, "the rest": 4}, "shares_within_0.3_eV_of_the_conduction_band_bottom_percent": {"Y 4d": 34, "Sr 4d": 22, "N 2p": 2, "O 2p": 1, "the rest": 40}, "shares_of_the_highest_filled_state_percent": {"N 2p": 88, "Y 4d": 4, "O 2p": 3, "Sr 4d": 3, "the rest": 3}, "shares_of_the_lowest_empty_state_percent": {"Y 4d": 4, "Sr 4d": 3, "N 2p": 1, "the rest": 92}}, "ground_state": {"method": "r²SCAN", "program": "our DFT code", "energy_above_hull_meV_per_atom": 128, "magnetic_order": "none"}, "notes_on_the_results": {"notes": ["The rest of the states lies in shells that aren't named, such as most elements' outer s, or in no orbital, as between the atoms. At the conduction-band bottom it is so large that the named shells are a poor description. Most metals' empty p shells aren't projected on, so their neighbours' counts and shares take in part of that weight."]}, "run_times": {"this_property": ["Our DFT code, r²SCAN single point with density of states, 2 runs (16 atoms, 60 k-points, 616-point k-mesh for the density of states): 21 to 26 s each on 16 vCPUs (AMD EPYC).", "Of these, the runs added for the analysis of the shells (methods run: r²SCAN) used 5.6 vCPU-minutes.", "Of these, the runs added for the analysis of the band edges (methods run: r²SCAN) used 6.9 vCPU-minutes.", "A calculation may also rest on runs that weren't added for it."]}}